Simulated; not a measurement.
{"formula": "Ra2MgUO6", "space_group": "Fm-3m", "property": "spin–orbit splittings at the band edges", "method": {"name": "r²SCAN with spin–orbit coupling", "program": "dft", "known_error": "In our tests on 11 semiconductors with no atom heavier than tellurium, r²SCAN's split-off energies were typically 5% under the measured ones (in Carrier and Wei, arXiv:cond-mat/0403409), while its gaps are usually too narrow, and its spin splittings have had only one test against measurement (Sakano et al., arXiv:1205.3005)."}, "notes": ["The bands, and so the gap, were made self-consistent with spin–orbit coupling, with no atom moved.", "The crystal has an inversion, which with time reversal keeps every level twofold, so no band's spins are split.", "The remaining notes are on the crystal's structure and ground state.", "Nearly all the compounds of Ra from which the hull is built are copies of like elements' compounds, so a missing competing phase is likelier than usual.", "Where empty 5f levels set the gap, that in r²SCAN can be far narrower than a hybrid functional's, and we haven't tested it against measurement.", "With spin–orbit coupling a gap in r²SCAN is usually too narrow, so it needn't be nearer the real one than the gap without."], "structure": {"cell": {"a": 8.504}, "sites": [["Ra", "8c", 0.25, 0.25, 0.25], ["Mg", "4a", 0, 0, 0], ["U", "4b", 0.5, 0.5, 0.5], ["O", "24e", 0.2538, 0, 0]], "relaxed_in": "r²SCAN", "starting_structure": "a guess, made by putting other elements into another crystal's structure, with its cell estimated from like compounds, by learned potentials and a fit to DFT's volumes"}, "values": {"r²SCAN_gap_without_the_coupling_eV": 2.23, "r²SCAN_gap_with_the_coupling_eV": 1.92, "valence_top_at": "L", "conduction_bottom_at": "L", "valence_spin_splitting_meV": 0, "valence_spin_splitting_coefficient_α_eV_Å": 0, "conduction_spin_splitting_meV": 0, "conduction_spin_splitting_coefficient_α_eV_Å": 0}, "ground_state": {"method": "r²SCAN", "program": "dft", "energy_above_hull_meV_per_atom": 0, "magnetic_order": "none"}, "notes_on_the_results": {"notes": ["Without the coupling, neither edge is a threefold level that lies clear of the other bands, so no split-off energy is given."]}, "run_times": {"this_property": ["r²SCAN+SOC single point with band energies (10 atoms, 4×4×4 k-mesh, with a search for the band edges over many further k-points): 31 s on 16 vCPUs (Intel Xeon)."]}}